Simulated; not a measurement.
{"material": "amorphous SiO₂/largely crystalline HfO₂ with an oxide layer of 75% Th and 25% Mg", "family": "dipole layers between amorphous silica and largely crystalline hafnia", "design": {"dopant": "Th", "codopant": "Mg", "share": 25}, "added_cations_1e14_per_cm2": {"Mg": 1.81, "Th": 5.44}, "method": "Learned potentials made this structure. NEP89 quenched the two films, and PET-MAD relaxed them, and then, with every mass set to 25 u, melted the middle of the stack at 5000 K, held it at 3200 K for 4.5 ps, cooled it to 1400 K in 9 ps and then to 100 K, and relaxed it. r²SCAN at 500 eV (PAW, Γ point, dipole correction) then relaxed it for up to 12 steps, towards 0.12 eV/Å. Atoms tagged 0 stayed where the potentials put them, and those tagged 2 moved as one body. The undoped stacks' and crystalline oxides' values were calculated beforehand in the DFT code, with the same PAW files. A threshold shift is the vacuum step of a blank, which is the same stack with a layer of HfO₂, less this stack's.", "check_against_measurements": "This method missed its check: for six elements, differences between mean shifts were 0.32 V off, where 0.25 was allowed and predicting no change gives 0.44. That supports a large change's direction, and not its size. The other quantities are unchecked. No measured shift was compared for Th.", "limits": "There is no silicon channel, gate metal or fixed charge, and the layer was put at the interface by hand. The potentials have no explicit long-range electrostatics. PET-MAD's energies favour large dipoles more than r²SCAN's do, so it probably exaggerates differences between layers. The slab's free faces can set its gap. The melt's height is fixed by an assumed volume for each oxide, which the added thickness mostly repeats.", "note": "This is one small glass. Its step scatters from glass to glass by 0.6 to 1.2 V, depending on the layer, so only the mean of many is a prediction. A state's shares are as the DFT code divides it among the atoms, and another division would give other shares.", "zero_of_the_shifts": "The blank only adds HfO₂ to HfO₂, which should shift nothing, yet its vacuum step lies 0.26 ± 0.05 V from that of the stack with no layer, for an unknown cause. So the zero of these shifts is unsure by about that much, and those from the blank were mostly more negative than the measured ones.", "threshold_shift_of_all_cells_V": {"mean": -0.426, "standard_error": 0.066, "cells": 126, "mean_from_the_stack_with_no_layer": -0.151}, "r2SCAN": {"vacuum_step_hafnia_less_silica_eV": -0.606, "slab_gap_eV": 3.926, "highest_filled_state_shares": {"O": 0.94, "Si": 0.0, "Hf": 0.06, "Th": 0.0, "Mg": 0.0}, "lowest_empty_state_shares": {"O": 0.56, "Si": 0.41, "Hf": 0.0, "Th": 0.02, "Mg": 0.0}, "threshold_shift_V": -0.485, "largest_force_left_eV_per_angstrom": 0.042, "dopants": {"Mg": {"effective_coordination_number": 4.17, "oxygen_bond_angstrom": 2.01, "share_of_its_oxygens_on_Si": 0.33, "share_of_its_oxygens_on_Hf": 0.78}, "Th": {"effective_coordination_number": 5.85, "oxygen_bond_angstrom": 2.367, "share_of_its_oxygens_on_Si": 0.47, "share_of_its_oxygens_on_Hf": 0.57}}, "Si_O_Si_bridges": 39, "oxygens_on_one_Si": 17, "O_O_bonds": 0}, "structure_from_the_learned_potentials": {"cell_angstrom": [10.5, 10.5, 30.0], "elements": "O O O Si O O Si Si O O O O O O Si O O Si Si O O O Si O O Si Si Si Si O O O Si Si O O O O O O O O O Si O Si O O O O O O Si Si Si O Si O Si O Si O O Si O Si Si O O O O O O O Hf Hf O O O Hf O O O Hf O Hf Hf O O O O Hf O Hf O O Hf O Hf O Hf O O Hf O Hf O O O O O O Hf O O O O Hf Hf Hf O O O O O Hf O Hf O O O Hf Hf Hf O O Hf O Hf O O O O O O Th Th Mg O O O O Th Mg Th O O O O O O O Th O O Th", "tags": "0101010001001100011110011111000000101000011100110011001110000000111100112121111221111222211111112111122221221222211122112221111212112112212211211111111111111111111111", "positions_angstrom": [[1.491, 1.993, 9.111], [2.596, 3.859, 10.672], [9.067, 2.102, 5.605], [2.432, 8.767, 14.914], [9.126, 8.83, 7.762], [3.249, 2.571, 12.946], [10.117, 4.784, 8.486], [3.852, 3.66, 6.774], [1.049, 8.034, 7.829], [3.922, 8.466, 10.887], [8.272, 7.332, 5.762], [5.706, 0.946, 8.332], [7.3, 2.081, 10.158], [0.254, 10.156, 9.293], [5.2, 6.271, 7.388], [8.322, 10.027, 5.567], [3.523, 3.583, 8.334], [0.812, 0.921, 10.107], [2.45, 3.8, 12.282], [0.741, 3.744, 12.403], [8.251, 8.486, 11.822], [2.605, 4.09, 5.862], [10.39, 8.672, 8.765], [10.137, 1.87, 10.762], [9.564, 6.26, 12.49], [7.55, 2.19, 11.772], [7.372, 9.801, 11.599], [10.104, 3.421, 11.256], [1.323, 4.971, 6.236], [8.034, 4.657, 5.959], [4.728, 7.453, 6.382], [4.507, 6.543, 8.836], [7.152, 0.854, 9.083], [3.943, 8.838, 6.678], [1.669, 0.461, 11.385], [4.949, 4.838, 6.684], [10.103, 4.525, 10.074], [9.481, 3.463, 7.782], [6.614, 1.457, 5.886], [8.233, 0.871, 7.864], [0.058, 4.29, 5.496], [7.248, 10.009, 9.973], [0.541, 5.317, 18.674], [3.997, 7.943, 9.459], [1.112, 4.947, 7.864], [1.286, 8.006, 6.217], [8.138, 0.684, 12.235], [3.882, 1.608, 10.236], [4.82, 10.1, 6.252], [6.773, 6.34, 7.65], [8.689, 3.364, 12.111], [10.059, 7.7, 10.044], [9.26, 3.594, 6.165], [5.319, 1.043, 6.742], [2.931, 2.714, 9.562], [2.979, 5.2, 12.918], [0.929, 3.823, 19.055], [9.29, 6.03, 7.847], [9.034, 8.709, 6.138], [0.013, 8.662, 5.488], [8.076, 6.075, 6.766], [2.578, 8.879, 5.828], [1.52, 6.485, 5.739], [8.101, 0.973, 6.241], [5.955, 9.882, 12.324], [2.957, 5.614, 14.51], [9.688, 7.669, 11.683], [0.314, 8.547, 12.39], [3.565, 8.89, 8.257], [4.25, 2.17, 6.346], [7.531, 4.929, 15.038], [6.227, 2.55, 12.602], [6.746, 5.422, 23.805], [1.906, 3.669, 20.39], [4.034, 5.659, 23.905], [4.288, 9.415, 20.098], [3.872, 2.656, 15.862], [3.188, 0.59, 19.477], [7.733, 2.217, 15.214], [4.151, 1.757, 23.944], [8.058, 0.308, 23.947], [0.915, 9.145, 15.38], [4.623, 3.812, 19.831], [6.846, 0.061, 18.613], [7.916, 3.84, 17.511], [6.816, 7.35, 23.119], [1.252, 3.615, 22.336], [5.113, 7.372, 24.338], [10.332, 3.54, 23.924], [10.122, 2.906, 19.261], [7.708, 0.127, 16.769], [1.804, 2.728, 15.957], [5.142, 7.506, 19.669], [4.347, 0.648, 16.561], [8.245, 1.268, 21.552], [0.986, 1.603, 14.554], [9.409, 9.13, 23.74], [0.483, 8.479, 18.061], [4.176, 5.78, 20.053], [6.88, 7.6, 16.579], [9.576, 1.143, 20.006], [7.875, 8.108, 24.512], [8.161, 6.232, 21.974], [9.024, 5.159, 23.499], [5.542, 2.006, 22.512], [1.56, 10.264, 18.446], [2.565, 2.166, 22.863], [4.745, 5.446, 22.09], [8.416, 9.516, 19.372], [2.18, 5.072, 23.342], [2.829, 0.049, 24.104], [8.334, 9.063, 22.03], [6.236, 3.928, 22.357], [3.166, 9.548, 21.774], [5.441, 1.809, 17.949], [0.725, 10.48, 20.322], [10.108, 6.819, 23.985], [4.024, 8.986, 23.574], [7.799, 5.844, 17.048], [8.843, 2.131, 16.922], [4.482, 3.707, 24.419], [5.342, 0.067, 24.065], [7.869, 3.346, 23.403], [3.662, 9.084, 15.943], [2.518, 6.577, 20.877], [8.754, 7.676, 20.401], [1.935, 3.111, 17.989], [9.236, 1.851, 23.281], [3.166, 6.073, 18.332], [0.057, 0.402, 23.892], [5.902, 0.14, 20.426], [6.425, 3.461, 18.874], [6.678, 0.166, 22.439], [1.444, 7.023, 19.12], [2.486, 7.158, 14.688], [2.728, 7.4, 23.8], [1.538, 0.27, 22.371], [5.931, 5.341, 17.993], [1.144, 6.877, 22.593], [5.649, 8.821, 22.171], [0.176, 1.89, 21.778], [10.463, 5.159, 21.995], [0.686, 8.846, 22.708], [7.114, 3.972, 20.644], [10.18, 0.634, 17.825], [9.668, 4.959, 14.358], [0.252, 10.463, 13.421], [3.346, 2.499, 19.291], [8.476, 6.767, 18.697], [2.813, 8.645, 18.849], [8.912, 9.783, 14.608], [9.478, 6.515, 15.936], [9.313, 8.847, 16.585], [7.267, 0.327, 14.763], [3.94, 0.436, 12.138], [2.364, 0.777, 16.848], [7.868, 1.773, 18.888], [5.163, 9.651, 17.948], [5.364, 0.812, 14.859], [1.762, 4.646, 15.088], [2.659, 9.72, 13.614], [0.138, 7.456, 20.656], [4.753, 7.33, 17.151], [4.412, 5.459, 15.209], [10.23, 3.32, 16.109], [5.754, 3.31, 14.71]]}, "structure_after_r2SCAN": {"cell_angstrom": [10.5, 10.5, 30.0], "elements": "O O O Si O O Si Si O O O O O O Si O O Si Si O O O Si O O Si Si Si Si O O O Si Si O O O O O O O O O Si O Si O O O O O O Si Si Si O Si O Si O Si O O Si O Si Si O O O O O O O Hf Hf O O O Hf O O O Hf O Hf Hf O O O O Hf O Hf O O Hf O Hf O Hf O O Hf O Hf O O O O O O Hf O O O O Hf Hf Hf O O O O O Hf O Hf O O O Hf Hf Hf O O Hf O Hf O O O O O O Th Th Mg O O O O Th Mg Th O O O O O O O Th O O Th", "tags": "0101010001001100011110011111000000101000011100110011001110000000111100112121111221111222211111112111122221221222211122112221111212112112212211211111111111111111111111", "positions_angstrom": [[1.491, 1.993, 9.111], [2.537, 3.905, 10.612], [9.067, 2.102, 5.605], [2.031, 8.805, 14.787], [9.126, 8.83, 7.762], [3.2, 2.729, 12.918], [10.117, 4.784, 8.486], [3.852, 3.66, 6.774], [1.049, 8.034, 7.829], [3.968, 8.512, 10.885], [8.272, 7.332, 5.762], [5.706, 0.946, 8.332], [7.282, 2.146, 10.068], [0.235, 10.156, 9.296], [5.2, 6.271, 7.388], [8.322, 10.027, 5.567], [3.523, 3.583, 8.334], [0.761, 0.953, 10.086], [2.31, 3.869, 12.204], [0.636, 3.726, 12.318], [8.282, 8.594, 11.792], [2.605, 4.09, 5.862], [10.39, 8.672, 8.765], [10.035, 1.888, 10.657], [9.368, 6.236, 12.352], [7.422, 2.246, 11.691], [7.312, 9.849, 11.627], [9.999, 3.415, 11.203], [1.323, 4.971, 6.236], [8.034, 4.657, 5.959], [4.728, 7.453, 6.382], [4.507, 6.543, 8.836], [7.152, 0.854, 9.083], [3.943, 8.838, 6.678], [1.567, 0.531, 11.398], [4.949, 4.838, 6.684], [10.038, 4.554, 10.064], [9.481, 3.463, 7.782], [6.614, 1.457, 5.886], [8.233, 0.871, 7.864], [0.058, 4.29, 5.496], [7.126, 10.029, 10.004], [-0.042, 5.338, 18.424], [4.007, 7.95, 9.468], [1.112, 4.947, 7.864], [1.286, 8.006, 6.217], [8.082, 0.772, 12.12], [3.851, 1.622, 10.284], [4.82, 10.1, 6.252], [6.773, 6.34, 7.65], [8.573, 3.399, 12.043], [10.022, 7.68, 10.0], [9.26, 3.594, 6.165], [5.319, 1.043, 6.742], [2.925, 2.718, 9.567], [2.701, 5.317, 12.822], [0.36, 3.848, 18.817], [9.29, 6.03, 7.847], [9.034, 8.709, 6.138], [0.013, 8.662, 5.488], [8.076, 6.075, 6.766], [2.578, 8.879, 5.828], [1.52, 6.485, 5.739], [8.101, 0.973, 6.241], [5.98, 9.922, 12.502], [2.572, 5.647, 14.422], [9.643, 7.649, 11.624], [0.303, 8.453, 12.355], [3.565, 8.89, 8.257], [4.25, 2.17, 6.346], [7.079, 4.922, 14.808], [6.058, 2.538, 12.453], [6.137, 5.446, 23.574], [1.326, 3.728, 20.166], [3.425, 5.684, 23.674], [3.726, 9.428, 19.884], [3.421, 2.674, 15.722], [2.647, 0.616, 19.255], [7.216, 2.168, 15.032], [3.542, 1.781, 23.713], [7.449, 0.332, 23.716], [0.514, 9.184, 15.213], [4.073, 3.816, 19.604], [6.301, 0.1, 18.415], [7.393, 3.849, 17.269], [6.207, 7.374, 22.888], [0.643, 3.64, 22.105], [4.504, 7.396, 24.107], [9.723, 3.564, 23.693], [9.576, 2.901, 19.003], [7.128, 0.079, 16.558], [1.367, 2.726, 15.762], [4.552, 7.48, 19.483], [3.854, 0.682, 16.365], [7.657, 1.283, 21.327], [0.682, 1.647, 14.264], [8.8, 9.154, 23.509], [-0.068, 8.513, 17.848], [3.56, 5.773, 19.843], [6.325, 7.576, 16.299], [9.008, 1.15, 19.793], [7.266, 8.132, 24.28], [7.552, 6.256, 21.743], [8.416, 5.183, 23.268], [4.932, 2.03, 22.28], [1.016, 10.282, 18.216], [1.956, 2.19, 22.632], [4.136, 5.471, 21.859], [7.894, 9.584, 19.173], [1.571, 5.096, 23.111], [2.22, 0.073, 23.873], [7.724, 9.087, 21.799], [5.627, 3.952, 22.126], [2.565, 9.582, 21.546], [4.97, 1.809, 17.724], [0.181, 10.514, 20.083], [9.499, 6.843, 23.754], [3.415, 9.01, 23.343], [7.258, 5.851, 16.8], [8.327, 2.123, 16.715], [3.873, 3.731, 24.188], [4.733, 0.091, 23.834], [7.26, 3.371, 23.172], [3.22, 9.148, 15.838], [1.905, 6.589, 20.655], [8.157, 7.707, 20.169], [1.398, 3.141, 17.782], [8.627, 1.875, 23.05], [2.59, 6.091, 18.111], [-0.552, 0.426, 23.661], [5.335, 0.165, 20.216], [5.889, 3.489, 18.648], [6.069, 0.191, 22.208], [0.861, 7.044, 18.892], [2.139, 7.187, 14.66], [2.118, 7.424, 23.569], [0.929, 0.294, 22.14], [5.421, 5.355, 17.783], [0.535, 6.901, 22.362], [5.04, 8.845, 21.94], [-0.425, 1.918, 21.545], [9.847, 5.177, 21.759], [0.077, 8.87, 22.476], [6.547, 3.973, 20.433], [9.652, 0.642, 17.573], [9.298, 4.962, 14.247], [-0.087, 10.436, 13.254], [2.756, 2.527, 19.125], [7.928, 6.878, 18.416], [2.251, 8.661, 18.644], [8.521, 9.854, 14.448], [8.975, 6.536, 15.766], [8.76, 8.846, 16.399], [6.749, 0.271, 14.499], [3.816, 0.467, 12.236], [1.876, 0.814, 16.646], [7.344, 1.804, 18.664], [4.633, 9.654, 17.804], [4.806, 0.813, 14.579], [1.348, 4.683, 14.932], [2.376, 9.736, 13.51], [-0.472, 7.476, 20.417], [4.227, 7.344, 16.99], [4.002, 5.447, 15.14], [9.755, 3.268, 15.856], [5.315, 3.366, 14.535]]}, "run_times": ["melt and quench of 2 cells with the learned potential PET-MAD, 64 runs (166 atoms): 3,061 to 6,061 s each on 4 vCPUs (AMD EPYC, Intel Xeon).", "r²SCAN relaxation, 127 runs (166 atoms): 162 to 914 s each on 16 vCPUs (AMD EPYC, Intel Xeon).", "HSE06 single point, 4 runs (166 atoms): 492 to 948 s each on 16 vCPUs (AMD EPYC, Intel Xeon)."]}